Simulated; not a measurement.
{"formula": "AlV2F9", "space_group": "P-3m1", "property": "magnetocrystalline anisotropy and orbital moments", "method": {"name": "r²SCAN with spin–orbit coupling, by second variation with a local stand-in for r²SCAN's exchange–correlation kernel in the spins' response", "program": "dft", "known_error": "On insulators with first-row d³ or high-spin d⁵ ions in our tests, it missed the measured anisotropy by up to 0.35 meV per magnetic atom."}, "notes": ["These values belong to the calculated collinear order, which may well not be the real one, and another order would have others.", "The finest k-mesh has 2,304 points, with 97 empty bands and a smearing of 0.1 eV.", "The remaining notes are on the crystal's structure and ground state.", "In our tests on five chlorides and bromides, the gap in r²SCAN with a U was up to 1.5 eV too narrow. We have tested no fluoride, whose gap may be several eV too narrow.", "r²SCAN+U can choose the wrong magnetic order, or give one to a crystal that really has none."], "caution": "Some of these results are doubtful; see the notes after them.", "values": {"anisotropy_constant_MJ_per_m3": null}, "structure": {"cell": {"a": 5.348, "c": 6.552}, "sites": [["Al", "1a", 0, 0, 0], ["V", "2d", "1/3", "2/3", 0.3238], ["F", "3f", 0.5, 0, 0.5], ["F", "6i", 0.1597, 0.8403, 0.1575]], "relaxed_in": "r²SCAN+U (U = 1 eV on V)", "starting_structure": "a calculated one, made by putting other elements into a structure from the Materials Project or the Crystallography Open Database and relaxing it with the learned potential PET-OMat"}, "ground_state": {"method": "r²SCAN+U", "program": "dft", "energy_above_hull_meV_per_atom": 24, "magnetic_order": "antiferromagnetic", "kind_of_order_is_decided_in_this_method": false}, "notes_on_the_results": {"notes": ["None of the figures below is given as a value, since r²SCAN loses the gap that the crystal has in its ground state.", "Spin–orbit coupling is added to the collinear state by second variation. In r²SCAN the spin moments within atomic spheres are V ±1.53 μB. This calculation leaves out the U, so its moments and gap differ from the ground state's.", "The easy axis comes out as c. Spins at right angles to it, along a, cost 0.59 meV per magnetic atom more, so K = 1.17 MJ/m³, to within about 0.57 from the k-points and their smearing.", "Orbital moments within atomic spheres, in second variation, with the spins along c and then along a, and positive where parallel to the atom's spin: V −0.108 and −0.044 μB.", "In the calculated order, spins are opposed in all of the V–V pairs at 3.86 Å and in all at 5.25 Å. The real crystal's pattern can be another.", "The remaining notes are on the crystal's structure and ground state.", "The magnetic order is undecided, since a last start reached a state below the one that is given, and no other orders were tried there.", "Relaxed from bonds that are long and short in turn from ion to ion, which the starting structure's symmetry forbids, the crystal reaches a state with parallel spins that lies 7.2 meV per V below the state that is given, with a gap of about 1.5 eV. That shifts atoms by up to 0.10 Å, and the gain includes any tilts or other moves that come with it. So it would distort, and the values are the undistorted crystal's."]}, "run_times": {"this_property": ["r²SCAN single point with force-theorem magnetic anisotropy (12 atoms, 72 k-points, spin-polarised): 79 s on 4 vCPUs (AMD EPYC).", "r²SCAN single point with force-theorem magnetic anisotropy, 2 runs (12 atoms, 288 k-points, spin-polarised): 99 s and 3.2 min (2,304-point k-mesh for the non-self-consistent bands) on 16 vCPUs (AMD EPYC).", "pymatgen, Ewald sums of magnetic dipoles: 1 s on 4 vCPUs (AMD EPYC).", "Together these used 83 vCPU-minutes."]}}